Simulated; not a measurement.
{"formula": "Mg2HfPd8", "space_group": "C2/m", "property": "plasma frequency and Fermi velocity", "method": {"name": "r²SCAN", "program": "The DFT code and BoltzTraP2 26.3.1", "known_error": "In our tests on 28 metals, its plasma frequencies missed the measured ones by 13% in the median and were mostly too high, most of all in the magnets Fe and FeSn, at 1.7 and 2.6 times the measured."}, "notes": ["BoltzTraP2 interpolated the bands from 2646 irreducible k-points. The sums over the Fermi surface are at 300 K, without spin–orbit coupling. The plasma frequency is Drude's, unscreened. All electrons are taken to have one mean free path λ, which isn't calculated. Correlations that make electrons heavier are left out."], "values": {"plasma_frequency_eV": 3.46, "rms_fermi_velocity_1e5_m_per_s": 3.8, "resistivity_times_mean_free_path_1e-16_ohm_m2": 18.6, "lowest_plasma_frequency_eV": 2.9, "highest_plasma_frequency_eV": 3.91, "resistivity_times_mean_free_path_along_best_axis_1e-16_ohm_m2": 16.9, "resistivity_times_mean_free_path_along_worst_axis_1e-16_ohm_m2": 21.3}, "structure": {"cell": {"a": 14.185, "b": 4.028, "c": 6.264, "beta": 106.47}, "sites": [["Mg", "4i", 0.2776, 0, 0.3473], ["Hf", "2a", 0, 0, 0], ["Pd", "4i", 0.0941, 0, 0.456], ["Pd", "4i", 0.1799, 0, 0.915], ["Pd", "4i", 0.3613, 0, 0.8162], ["Pd", "4i", 0.4583, 0, 0.274]], "relaxed_in": "r²SCAN", "starting_structure": "a calculated one from the Alexandria database"}, "ground_state": {"method": "r²SCAN", "program": "dft", "energy_above_hull_meV_per_atom": 55, "magnetic_order": "none"}, "notes_on_the_results": {"notes": ["The plasma frequency is 3.91 eV at 2° from the normal to the bc plane, 3.50 at 2° from c and 2.90 along b, with a root mean square of 3.46. On their own k-mesh, these sums have 0.49 states per eV and atom at the Fermi level.", "The resistivity times λ is 16.9 × 10⁻¹⁶ Ω m² at 8° from a, 18.1 at 8° from the normal to the ab plane and 21.3 along b, with a harmonic mean of 18.6."]}, "run_times": {"this_property": ["r²SCAN single point with band energies, 10 runs (11 atoms, 315 k-points): from 9 s (bands at 128 k-points) to 55 s (bands at 476 k-points) on 16 vCPUs, summing to 4.8 min.", "BoltzTraP2, band interpolation and Boltzmann transport, 4 runs (11 atoms, 6 bands): from 4 s (128 irreducible k-points) to 52 s (2,646 irreducible k-points) on 4 vCPUs (AMD EPYC), summing to 70 s.", "Together these used 81 vCPU-minutes."]}}